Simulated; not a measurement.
{"formula": "W5B21", "space_group": "P6_3/m", "property": "relaxed structure and ground state", "method": {"name": "vdW-DF2", "program": "VASP 6.6.1", "in_general": "The crystal is relaxed with density functional theory in VASP, a plane-wave PAW code, using vdW-DF2, a nonlocal van der Waals functional, with spin. DFT starts from a learned potential's guess (PET-MAD or PET-OMat) where that lies near the starting structure, and from the starting structure too where the guess goes far. A few collinear magnetic orders are tried wherever a moment survives, and the relaxation keeps the starting symmetry unless such an order lowers it. All this is at 0 K, for perfectly ordered crystals, without zero-point energy, spin–orbit coupling or a Hubbard U. VASP gives the energies, forces and stresses, and our own optimiser moves the atoms and the cell, with the stress corrected for the finite cutoff.", "caveats": ["The compound usually called WB₄ is really about WB₄.₂, with triangles of B in place of a third of the W on one site, at random. This is an ordered model of it. Stoichiometric WB₄, made under high pressure, is calculated apart."]}, "values": {"volume_Å3_per_atom": 8.86, "density_g_per_cm3": 8.26, "formation_energy_eV_per_atom": -0.143, "band_gap_eV": 0.0, "magnetic_order": "none"}, "structure": {"cell": {"a": 9.044, "c": 6.508}, "sites": [["W", "2a", 0, 0, 0.25], ["W", "2c", "1/3", "2/3", 0.25], ["W", "6h", 0.0002, 0.3365, 0.25], ["B", "6h", 0.5486, 0.3385, 0.25], ["B", "12i", 0.1109, 0.2225, 0.0012], ["B", "12i", 0.1108, 0.5537, -0.008], ["B", "12i", 0.2197, 0.4437, -0.0068]], "relaxed_in": "vdW-DF2", "starting_structure": "a guess, made by ordering the partly filled sites of the structure that Lech et al. measured in 2015", "before_relaxation": {"space_group": "P6_3/m", "cell": {"a": 9.008, "c": 6.336}, "sites": [["W", "2a", 0, 0, 0.25], ["W", "2c", "1/3", "2/3", 0.25], ["W", "6h", 0, 0.3333, 0.25], ["B", "6h", 0.5479, 0.3333, 0.25], ["B", "12i", 0.1106, 0.2211, 0], ["B", "12i", 0.1122, 0.5561, 0], ["B", "12i", 0.2228, 0.4455, 0]]}}, "notes_on_the_results": {"notes": ["Relaxed W₅B₂₁: space group P6_3/m, 52 atoms in the primitive cell, 8.86 Å³ per atom, 8.26 g/cm³", "Neighbours: W1 has 12 B (6 at 2.38 and 6 at 2.39 Å) and 3 W at 3.04 Å. W2 has 12 B at 2.42 Å and 3 W at 3.00 Å. W3 has 14 B at 2.34 to 2.68 Å and 2 W at 3.00 and 3.04 Å. B1 has 6 B (2 at 1.82, 2 at 1.87 and 2 at 1.89 Å) and 2 W at 2.58 and 2.68 Å. B2 has 3 B (1 at 1.73 and 2 at 1.74 Å) and 4 W (1 at 2.38, 2 at 2.39 and 1 at 2.41 Å). B3 and B4 have 4 B at 1.71 to 1.87 Å and 3 W at 2.34 to 2.42 Å.", "Formation energy: −0.143 eV per atom, from bcc W (space group Im-3m) and α-rhombohedral B (space group R-3m).", "Magnetism: no moments survive from a start with parallel spins.", "Band gap (vdW-DF2): none, so it is a metal. The density of states at the Fermi level, averaged over about 0.1 eV, is 0.14 per eV per atom."]}, "run_times": {"this_calculation": ["The learned potential PET-MAD, first guess at the structure, which DFT may not use (52 atoms): 17 s on 4 vCPUs (Intel Xeon).", "VASP, vdW-DF2 single point, 2 runs (52 atoms): 1.7 min (12 k-points, spin-polarised, light settings) and 7.2 min (150 k-points) on 32 vCPUs (Intel Xeon).", "The learned potential PET-OMat, finite-difference Hessian to precondition DFT's relaxation (52 atoms): 12 s on 4 vCPUs (AMD EPYC).", "VASP, vdW-DF2 relaxation (52 atoms, 80 k-points, 5 steps): 14 min on 32 vCPUs (Intel Xeon).", "VASP, vdW-DF2 single point with band energies (52 atoms, 150 k-points, bands at 40 k-points): 37 min on 32 vCPUs (Intel Xeon).", "Together these used 32 vCPU-hours."]}}